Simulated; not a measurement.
{"material": "RuSb", "space_group": "Pnma (62)", "method": "Plane-wave PAW DFT in our DFT code, on a perfect, fully ordered crystal, which may really be disordered, or stable only at another pressure or temperature. The main method, r²SCAN, relaxed it at 0 K within its space group, and searched its primitive cell for a lower electronic or magnetic state. Its Fermi surface is in r²SCAN, PBEsol, LAK (the meta-GGA of Lebeda, Aschebrock and Kümmel), HSE06 and r²SCAN with spin–orbit coupling, all from that structure and any moments, with no further search. Spin–orbit coupling is left out unless it's named. The interpolated bands were cut into sheets at a row of energies, for a thermal mean at 295 K, and Chambers's formula was summed over the electrons' semiclassical orbits on them, without magnetic breakdown. Except in any section on phonons, the scattering isn't calculated. Every state is assumed to have either the same mean free path λ or the same relaxation time, whose size then cancels from the weak-field Hall coefficient. In PBEsol the sheets are the program's coarser ones, since the run with the usual ones failed. The Hall tensors for assumed scattering in PBEsol, at 295 K, and any bands' parts of them, come instead from further runs, in which our own code summed the weak-field limit of Chambers's formula over the sheets' triangles, with no orbits. Those sheets were cut at the usual accuracy.", "definitions": "The Hall tensor R is that of E = (R B) × J, and is negative for electrons. Its mean is a third of its trace. The Hall density is 1/|eR|, from that mean, and counts the carriers only for a single round pocket. ρλ is the resistivity times an equal path, and its mean is that of the mean conductivity. The Hall mobility is the size of the mean R over the mean resistivity, so in an anisotropic metal it mixes directions. It's left out where the anisotropy is extreme, or puts it above the mobility for every choice of axes. The ballistic conductance is per area of the named plane. x lies along a, y in the plane of a and b, and z at right angles to both.", "tests": "Our tests, as shares of a Hall tensor's largest component (or of 0.5e-10 m³/C, if that is more), for assumed scattering: in the main method, finer meshes and sheets moved about 4,000 metals' tensors at 0 K by a median 0.3%, about one in 100 by over 10%, and the worst by 56%. Our own sum over the triangles stands in for the orbits where the usual sheets failed, where ρλ differs over tenfold between directions, or where the tensors at 0 and 295 K lie very far apart. In PBEsol, VASP with BoltzTraP2 repeated 131 cells of up to 8 atoms within a median 2.5% for equal paths and 5% for equal times, though a tenth were over about 20% off, and the worst 73%. The finer settings moved the mean transverse magnetoresistance at 100 T nm by a median 0.3% of itself and up to 20%, where it's over 0.001%. HSE06's k-mesh is twice as coarse as the others', and neither it nor the phonons' meshes were tested.", "lab_check": "Our Hall coefficients missed their lab check, which was fixed beforehand for equal paths. In 15 nonmagnetic compounds at room temperature, two of them silicides and none an aluminide, the main method's differed from the measured ones by a median 59%, with one sign wrong, and 5 of 14 elements' signs were wrong too. For equal times the compounds' differed by 57%, with no sign wrong. With the phonons' own scattering they differed by 39%, with no sign wrong, in the 14 that gave a value. Most of the measurements are of films or were read off figures, and three doubtful ones were left out. Other studies of three of our worst misses, which we looked for only afterwards, differ from those used by up to tenfold and lie nearer to ours, so these figures may overstate our errors up to twofold.", "doubts": ["Some of these results are doubtful; see the notes after them."], "with_the_phonons'_scattering": "Its phonons weren't calculated, so its stability is unchecked too.", "Hall_coefficient_at_295_K_for_assumed_scattering_1e-10_m3_C": {"r²SCAN": {"equal_mean_free_paths": {"field along a": 2.46, "field along b": 0.747, "field along c": 1.59, "mean": 1.6}, "equal_relaxation_times": {"field along a": 2.15, "field along b": -3.2, "field along c": 0.908, "mean": -0.044}}, "PBEsol": {"equal_mean_free_paths": {"field along a": 3.03, "field along b": 0.15, "field along c": 1.6, "mean": 1.59}, "equal_relaxation_times": {"field along a": 2.43, "field along b": -3.29, "field along c": 0.891, "mean": 0.01}}, "LAK": {"equal_mean_free_paths": {"field along a": 2.44, "field along b": 0.67, "field along c": 1.71, "mean": 1.61}, "equal_relaxation_times": {"field along a": 2.15, "field along b": -3.27, "field along c": 0.916, "mean": -0.068}}, "HSE06": {"equal_mean_free_paths": {"field along a": 2.09, "field along b": 1.69, "field along c": 1.98, "mean": 1.92}, "equal_relaxation_times": {"field along a": 1.92, "field along b": -2.89, "field along c": 0.667, "mean": -0.1}}, "r²SCAN with spin–orbit coupling": {"equal_mean_free_paths": {"field along a": 2.33, "field along b": 0.798, "field along c": 1.46, "mean": 1.53}, "equal_relaxation_times": {"field along a": 2.18, "field along b": -2.88, "field along c": 1.07, "mean": 0.123}}}, "its_mean_for_equal_paths": {"sign": "All 5 methods with a value have it positive, though they share that assumption.", "range_across_methods_1e-10_m3_C": 0.39, "as_percent_of_their_mean_size": 24.0, "equal_times_give_the_opposite_sign_in": ["LAK", "HSE06"]}, "from_that_mean": {"r²SCAN": {"sign": "as of holes", "Hall_density_1e22_per_cm3": 3.9, "Hall_density_per_atom": 0.723, "Hall_mobility_for_each_nm_of_path_cm2_V_s": 1.3}, "PBEsol": {"sign": "as of holes", "Hall_density_1e22_per_cm3": 3.92, "Hall_density_per_atom": 0.726, "Hall_mobility_for_each_nm_of_path_cm2_V_s": 1.3}, "r²SCAN with spin–orbit coupling": {"sign": "as of holes", "Hall_density_1e22_per_cm3": 4.08, "Hall_density_per_atom": 0.754, "Hall_mobility_for_each_nm_of_path_cm2_V_s": 1.21}}, "by_band_in_r²SCAN_for_equal_paths": {"about": "The bands near the Fermi level, upwards in energy, but for those with next to no part. Two that a screw axis sticks together on a face of the zone count as one.", "bands": [{"percent_of_the_conductivity": 56.2, "part_of_the_mean_Hall_coefficient_1e-10_m3_C": 2.59}, {"percent_of_the_conductivity": 43.8, "part_of_the_mean_Hall_coefficient_1e-10_m3_C": -0.987}]}, "magnetoresistance": {"about": "The rise of the resistivity in a field, in % and to no finer than 0.001, for equal paths. It depends only on the field times the path. A mean is over fields and currents along x, y and z. These values have no lab check.", "transverse_mean": {"r²SCAN": {"100 T nm": 1.3, "1000 T nm": 32.0}, "PBEsol": {"100 T nm": 1.4, "1000 T nm": 33.0}, "LAK": {"100 T nm": 1.1, "1000 T nm": 30.0}, "HSE06": {"100 T nm": 0.85, "1000 T nm": 28.0}, "r²SCAN with spin–orbit coupling": {"100 T nm": 1.7, "1000 T nm": 42.0}}, "longitudinal_mean": {"r²SCAN": {"100 T nm": 0.58, "1000 T nm": 15.0}, "PBEsol": {"100 T nm": 0.66, "1000 T nm": 16.0}, "LAK": {"100 T nm": 0.5, "1000 T nm": 14.0}, "HSE06": {"100 T nm": 0.41, "1000 T nm": 13.0}, "r²SCAN with spin–orbit coupling": {"100 T nm": 0.46, "1000 T nm": 12.0}}, "in_r²SCAN_at_100_T_nm": {"field along x": {"current along x": 0.57, "current along y": 0.66, "current along z": 1.9}, "field along y": {"current along x": 0.9, "current along y": 0.31, "current along z": 2.1}, "field along z": {"current along x": 1.2, "current along y": 0.73, "current along z": 0.86}}}, "Fermi_surface": {"r²SCAN": {"rho_lambda_1e-16_ohm_m2": {"along a": 15.5, "along b": 9.2, "along c": 14.1, "mean": 12.3}, "mean_speed_1e5_m_s": 3.65, "ballistic_conductance_1e15_S_m2": {"(001)": 0.554, "(100)": 0.537, "(010)": 0.693, "(110)": 0.681, "(101)": 0.515, "(011)": 0.7, "(111)": 0.664}}, "PBEsol": {"rho_lambda_1e-16_ohm_m2": {"along a": 16.3, "along b": 8.94, "along c": 13.9, "mean": 12.2}, "mean_speed_1e5_m_s": 3.32, "ballistic_conductance_1e15_S_m2": {"(001)": 0.558, "(100)": 0.524, "(010)": 0.709, "(110)": 0.686, "(101)": 0.509, "(011)": 0.713, "(111)": 0.671}}, "LAK": {"rho_lambda_1e-16_ohm_m2": {"along a": 15.6, "along b": 9.33, "along c": 14.6, "mean": 12.5}, "mean_speed_1e5_m_s": 3.77, "ballistic_conductance_1e15_S_m2": {"(001)": 0.537, "(100)": 0.53, "(010)": 0.679, "(110)": 0.672, "(101)": 0.505, "(011)": 0.688, "(111)": 0.655}}, "HSE06": {"rho_lambda_1e-16_ohm_m2": {"along a": 16.6, "along b": 9.75, "along c": 15.9, "mean": 13.3}, "mean_speed_1e5_m_s": 4.62, "ballistic_conductance_1e15_S_m2": {"(001)": 0.501, "(100)": 0.504, "(010)": 0.653, "(110)": 0.635, "(101)": 0.472, "(011)": 0.652, "(111)": 0.617}}, "r²SCAN with spin–orbit coupling": {"rho_lambda_1e-16_ohm_m2": {"along a": 15.8, "along b": 9.37, "along c": 15.0, "mean": 12.7}, "mean_speed_1e5_m_s": 3.49, "ballistic_conductance_1e15_S_m2": {"(001)": 0.523, "(100)": 0.52, "(010)": 0.678, "(110)": 0.664, "(101)": 0.499, "(011)": 0.68, "(111)": 0.646}}}, "at_0_K": {"Hall_coefficient_1e-10_m3_C": {"r²SCAN": {"equal_mean_free_paths": {"field along a": 2.46, "field along b": 0.923, "field along c": 1.78, "mean": 1.72}, "equal_relaxation_times": {"field along a": 2.06, "field along b": -2.96, "field along c": 0.87, "mean": -0.01}}}, "largest_change_of_a_component_with_finer_meshes_and_sheets_in_r²SCAN": {"equal_mean_free_paths": {"1e-10_m3_C": 0.001, "percent_of_the_largest_component": 0.0}, "equal_relaxation_times": {"1e-10_m3_C": 0.01, "percent_of_the_largest_component": 0.3}}}, "copper_calculated_likewise": {"Hall_coefficient_at_295_K_1e-10_m3_C": {"with_the_phonons'_scattering": {"r²SCAN": -0.399, "PBEsol": -0.389, "RPBE": -0.477}, "equal_mean_free_paths": {"r²SCAN": -0.357, "PBEsol": -0.358, "LAK": -0.35, "HSE06": -0.375}, "equal_relaxation_times": {"r²SCAN": -0.452, "PBEsol": -0.453, "LAK": -0.444, "HSE06": -0.472}}, "transverse_magnetoresistance_at_100_T_nm_percent": {"r²SCAN": 0.027, "PBEsol": 0.027, "LAK": 0.027, "HSE06": 0.028}}, "structure_in_r²SCAN": {"conventional_cell": {"lengths_A": [5.8756, 3.821, 6.5948], "angles_deg": [90.0, 90.0, 90.0]}, "primitive_vectors_A": [[5.8756, 0.0, 0.0], [0.0, 3.821, 0.0], [0.0, 0.0, 6.5948]], "fractional_sites": [["Ru", 0.0048, 0.25, 0.2074], ["Ru", 0.4952, 0.75, 0.7074], ["Ru", 0.9952, 0.75, 0.7926], ["Ru", 0.5048, 0.25, 0.2926], ["Sb", 0.2004, 0.25, 0.5827], ["Sb", 0.2996, 0.75, 0.0827], ["Sb", 0.7996, 0.75, 0.4173], ["Sb", 0.7004, 0.25, 0.9173]]}, "notes_on_the_results": {"doubts": ["In HSE06 the program warned of a possible lower state, with a gap or unpaired spins, though true metals can get that warning too. None was searched for.", "For a field along at least one axis, the Hall coefficient's sign depends on the scattering."]}, "run_times": ["r²SCAN relaxation of the crystal, with a search for lower electronic states, in our DFT code (8 atoms): 89 s on 32 vCPUs (AMD EPYC).", "r²SCAN Fermi sheets at 295 K, with their orbits in a magnetic field, in our DFT code (8 atoms): 391 s on 16 vCPUs (Intel Xeon).", "r²SCAN Fermi sheets at 0 K, with their orbits in a magnetic field, in our DFT code, 2 runs (8 atoms): 45 to 54 s each on 16 vCPUs (AMD EPYC, Intel Xeon).", "PBEsol Fermi sheets at 295 K, with their orbits in a magnetic field, in our DFT code, in which at least one calculation stopped for want of memory: 224 s on 16 vCPUs (Intel Xeon).", "PBEsol Fermi sheets at 295 K, with their orbits in a magnetic field, in our DFT code (8 atoms): 63 s on 16 vCPUs (Intel Xeon).", "LAK Fermi sheets at 295 K, with their orbits in a magnetic field, in our DFT code (8 atoms): 241 s on 16 vCPUs (Intel Xeon).", "HSE06 Fermi sheets at 295 K, with their orbits in a magnetic field, in our DFT code (8 atoms): 184 s on 16 vCPUs (AMD EPYC).", "r²SCAN with spin–orbit coupling Fermi sheets at 295 K, with their orbits in a magnetic field, in our DFT code (8 atoms): 111 s on 16 vCPUs (AMD EPYC 9R45).", "PBEsol Fermi sheets at 295 K, for the sum over their triangles, in our DFT code, 2 runs (8 atoms): 25 to 218 s each on 16 vCPUs (AMD EPYC)."]}